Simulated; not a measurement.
{"formula": "Sc6InP2Se3", "space_group": "C2/m", "property": "orbital make-up of the electronic states", "method": {"name": "r²SCAN, with Löwdin's projections of the states", "program": "our DFT code", "known_error": "In our tests on 61 crystals, our DFT code and VASP agreed within 0.05 eV on a centre and 1 point on a share nine times in ten, but another choice of orbitals often changes a share by 10 to 60% of itself, and typically moves a centre by 0.1 eV, or by 0.3 for an early metal's d and 0.7 for a metal's p."}, "notes": ["Our DFT code projects the states on free atoms' orbitals, made orthogonal by Löwdin's method, and our own script averages over energy, so counts and shares are approximate.", "A shell's centre is the mean energy of the middle 80% of its filled states, over all its element's atoms, and its marks are the means around their 10% and 90% points. Its count includes its share of the bonds, so a formally empty shell has one too.", "Energies are from the Fermi level, and states are counted down to −17 eV. A shell may have gaps between its marks, so its centre is a mean and needn't be a level. Weight in a distant band can pull a mark far out, and the centre too.", "Densities of states are of both spins, and are converged to about 5%, except beside narrow peaks and in dips. Those at the Fermi level are averaged over about 0.1 eV, so beside a steep edge they take in its tail.", "The rest of the states lies in shells that aren't named, such as most elements' outer s, or in no orbital, as between the atoms. Most metals' empty p shells aren't projected on, so their neighbours' counts and shares take in part of that weight.", "The d shell of Sc is wide enough to take in part of the neighbours' states, so its weight in the filled states and at the Fermi level can be too high.", "These states are calculated without spin–orbit coupling, which would split In 5p and Se 4p."], "values": {"filled_shells": {"Sc 3d": {"electrons_per_atom": 1.9, "centre_eV": -2.87, "lower_mark_eV": null, "upper_mark_eV": -0.4}, "In 5s": {"electrons_per_atom": 1.3, "centre_eV": -5.74, "lower_mark_eV": -6.9, "upper_mark_eV": -4.0}, "In 5p": {"electrons_per_atom": 2.6, "centre_eV": -1.6, "lower_mark_eV": -5.5, "upper_mark_eV": -0.5}, "P 3p": {"electrons_per_atom": 4.1, "centre_eV": -3.47, "lower_mark_eV": -5.1, "upper_mark_eV": -2.6}, "Se 4p": {"electrons_per_atom": 4.8, "centre_eV": -4.64, "lower_mark_eV": -6.0, "upper_mark_eV": -3.3}}, "states_at_the_fermi_level_per_eV_per_atom": 0.35, "mean_states_per_eV_per_atom_in_ranges_from_the_fermi_level": {"−1.5 to 0 eV": 0.36, "−0.3 to 0 eV": 0.29, "0 to 0.3 eV": 0.41, "0 to 1.5 eV": 0.69}, "shares_at_the_fermi_level_percent": {"Sc 3d": 77, "In 5p": 10, "Se 4p": 5, "P 3p": 2, "the rest": 6}, "states_at_the_fermi_level_per_eV_per_atom_of_its_element": {"Sc 3d": 0.54, "In 5s": 0.005, "In 5p": 0.44, "P 3p": 0.048, "Se 4p": 0.069}}, "structure": {"cell": {"a": 16.978, "b": 3.802, "c": 7.91, "beta": 103.79}, "sites": [["Sc", "4i", 0.1713, 0, 0.1047], ["Sc", "4i", 0.1741, 0, 0.5706], ["Sc", "4i", 0.4943, 0, 0.7344], ["In", "2a", 0, 0, 0], ["P", "4i", 0.3322, 0, 0.6634], ["Se", "2c", 0, 0, 0.5], ["Se", "4i", 0.3341, 0, 0.1695]], "relaxed_in": "r²SCAN", "starting_structure": "a calculated one from the Alexandria database"}, "ground_state": {"method": "r²SCAN", "program": "our DFT code", "energy_above_hull_meV_per_atom": 92, "magnetic_order": "none"}, "notes_on_the_results": {"notes": ["Part of Sc 3d lies far down, among the s bands, which pull its lower mark down to −7.6 eV, so that isn't given as a value.", "Within 1.5 eV of the Fermi level the density of states, per eV and atom and averaged over about 0.1 eV, is highest (1.35) at the upper end of that range. Within 1.5 eV of the Fermi level it is lowest (0.094) at −1.45 eV."]}, "run_times": {"this_property": ["Our DFT code, r²SCAN single point with density of states (12 atoms, 500 k-points, 2,916-point k-mesh for the density of states): 53 s on 16 vCPUs (AMD EPYC)."]}}